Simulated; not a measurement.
{"formula": "Ba2In2O5", "space_group": "Ima2", "property": "Seebeck coefficient against doping and temperature", "of": {"carriers": "holes"}, "method": {"name": "Boltzmann equation at a constant relaxation time, on HSE06's bands with spin–orbit coupling, as our own script fitted them to its levels and r²SCAN's", "program": "The DFT code and BoltzTraP2 26.3.1", "known_error": "In our only tests with gaps over 1 eV in r²SCAN, on three oxides and TiCoSb, whose gaps reach 2.2 eV, it fell short of all 14 measured coefficients, typically by a third. Our checks add no k-points between the lines that a note describes, so a value can occasionally be off by several times what they show, above all where many bands cross near an edge, as in a supercell."}, "notes": ["Each mass is that of one parabolic band with as many holes and the same conductivity or Seebeck coefficient.", "While one sign of carrier conducts, the coefficient depends on how the relaxation time changes with energy, and not on its length. The second set of values has scattering in proportion to the density of states, which in doped crystals missed measurements by more, nearly always falling short, and sometimes had the wrong sign.", "The highest power factor is sought among the dopings of 10¹⁷ to 10²¹ per cm³ that give the coefficient the carriers' own sign, and leave the Fermi level within 0.5 eV of the gap.", "Doping only moves the Fermi level in the static crystal's bands, which is crude at 10²¹ per cm³. Phonon drag and polarons are left out, and whether the crystal can be so doped or so heated isn't calculated.", "The remaining notes are on the crystal's structure and ground state.", "The gap of an oxide of Zn, Cd, In or tetravalent Sn in r²SCAN is often half the real one."], "caution": "Some of these results are doubtful; see the notes after them.", "values": {"net_doping_per_cm3": [1e+18, 1e+19, 1e+20, 1e+21], "seebeck_coefficient_microvolt_per_K": {"300 K": [519, 320, 126, 16], "600 K": [579, 381, 184, 32], "900 K": [614, 416, 218, 48]}, "seebeck_coefficient_with_scattering_by_density_of_states_microvolt_per_K": {"300 K": [514, 316, 121, 2], "600 K": [571, 372, 174, 6], "900 K": [600, 402, 203, 13]}, "seebeck_coefficient_by_axis_microvolt_per_K": {"a": {"300 K": [null, null, null, null], "600 K": [null, null, null, null], "900 K": [null, null, null, null]}, "b": {"300 K": [517, 319, 124, 10], "600 K": [576, 377, 180, 22], "900 K": [609, 410, 212, 37]}, "c": {"300 K": [520, 322, 128, 20], "600 K": [582, 384, 187, 38], "900 K": [619, 420, 223, 54]}}, "conductivity_over_relaxation_time_1e18_per_ohm_m_s": {"300 K": [0.042, 0.41, 4.0, 29], "600 K": [0.039, 0.39, 3.9, 28], "900 K": [0.037, 0.37, 3.6, 27]}, "conductivity_over_relaxation_time_by_axis_1e18_per_ohm_m_s": {"a": {"300 K": [null, null, null, null], "600 K": [null, null, null, null], "900 K": [null, null, null, null]}, "b": {"300 K": [0.056, 0.56, 5.4, 33], "600 K": [0.052, 0.52, 5.1, 32], "900 K": [0.049, 0.48, 4.7, 31]}, "c": {"300 K": [0.068, 0.68, 6.7, 53], "600 K": [0.066, 0.66, 6.5, 52], "900 K": [0.063, 0.63, 6.2, 50]}}, "fermi_level_below_the_valence_band_top_eV": {"300 K": [-0.1, -0.04, 0.04, 0.37], "600 K": [-0.25, -0.13, 0.01, 0.37], "900 K": [-0.4, -0.22, -0.03, 0.35]}, "conductivity_mass_in_electron_masses": {"300 K": [0.68, 0.68, 0.7, 0.97], "600 K": [0.71, 0.72, 0.73, 1.0], "900 K": [0.75, 0.76, 0.77, 1.1]}, "seebeck_mass_in_electron_masses": {"300 K": [1.2, 1.2, 1.0, 0.53], "600 K": [0.97, 0.97, 0.9, 0.53], "900 K": [0.85, 0.85, 0.81, 0.54]}, "highest_power_factor_over_relaxation_time_1e10_W_per_m_K2_s": {"300 K": 6.9, "600 K": 13, "900 K": 18}, "doping_at_that_power_factor_per_cm3": {"300 K": 6e+19, "600 K": 1e+20, "900 K": 2e+20}, "seebeck_coefficient_at_that_power_factor_microvolt_per_K": {"300 K": 170, "600 K": 171, "900 K": 173}, "gap_of_these_bands_eV": 2.19}, "structure": {"cell": {"a": 16.709, "b": 6.135, "c": 5.983}, "sites": [["Ba", "8c", 0.1089, 0.0152, 0], ["In", "4a", 0, 0, 0.4952], ["In", "4b", 0.25, 0.5632, 0.0263], ["O", "4b", 0.25, 0.6332, 0.3686], ["O", "8c", 0.008, 0.7459, 0.2488], ["O", "8c", 0.1371, 0.0537, 0.4741]], "relaxed_in": "r²SCAN", "starting_structure": "a calculated one from the Materials Project"}, "ground_state": {"method": "r²SCAN", "program": "dft", "energy_above_hull_meV_per_atom": 1, "magnetic_order": "none"}, "notes_on_the_results": {"notes": ["The bands are r²SCAN's, corrected by a fit to HSE06's own levels at 36 k-points. Near the edges the fit misses a point that is left out of it by about 3 meV, on average.", "The bands have a gap of 2.19 eV, against a gap of 1.40 eV in r²SCAN with spin–orbit coupling.", "Within 0.3 eV of their top, the valence bands have maxima at the zone-boundary point k = (1, 0, 0) (one valley). Here k is in the reciprocal axes of the conventional cell. Valleys with a barrier of under 15 meV between them count as one. Where two bands cross, the interpolation can make the crossing look like a valley.", "The sums count the calculated bands' states within 1.2 eV of the band edges, with BoltzTraP2's limit on the Fermi function's argument (fd._FD_XMAX) set to 60. For the second set, our script finds the mean squared velocity at each energy in bins of 0.005 meV, on up to eight randomly shifted k-meshes.", "BoltzTraP2 interpolated the bands from 239 k-points that symmetry leaves distinct, and misses further points near the edges by about 1 meV. The crystal's lattice planes lie up to 8.4 Å apart, so each k-point near a band edge was put on a line of 16 across the zone, at right angles to those planes. As a check, the sums were repeated with lines of half as many, and with a Fourier series that is smoother from one line to the next, each time with other random shifts. That changes the given tables of Seebeck coefficients and conductivities by 4% or less, with a coefficient's size taken as at least 86 μV/K and at most 500. Any that it changes by over 5%, or doesn't give, is null, as is an axis's coefficient wherever its conductivity is. So is any mass or power factor that rests on one, or itself changes by over 10%, or whose best doping isn't settled. The values along an axis are null wherever it conducts under 2% as well as the best, since the fit's errors of a few meV can exceed the bands' own dispersion along it.", "The values without an axis are for grains of all orientations side by side. It can conduct under 5% as well along a as it does at best, so the coefficient there is of little use.", "The remaining notes are on the crystal's structure and ground state.", "Learned potentials relaxed some other structures of this formula and put them higher, and DFT didn't calculate them, so one may still be lower."]}, "run_times": {"this_property": ["r²SCAN+SOC single point with band energies, 6 runs (18 atoms, 32 k-points): from 44 s (bands at 6 k-points) to 8.2 min (bands at 95 k-points) on 16 vCPUs, summing to 17 min.", "Gaussian-process model of a hybrid's correction to the bands, 3 runs: 1 to 2 s each on 4 vCPUs, summing to 4 s.", "HSE06+SOC single point with band energies, 3 runs (18 atoms, 15 k-points, light settings): from 11 min (bands at 9 k-points) to 17 min (bands at 12 k-points) on 32 vCPUs, summing to 40 min.", "BoltzTraP2, band interpolation and Boltzmann transport, 3 runs (18 atoms, 16 bands): from 15 s to 21 s (both of those: 239 irreducible k-points) on 4 vCPUs (AMD EPYC), summing to 54 s.", "BoltzTraP2, band interpolation and search for valleys (18 atoms, 16 bands, 150 irreducible k-points): 3 s on 4 vCPUs (AMD EPYC).", "Together these used 26 vCPU-hours."]}}